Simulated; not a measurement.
{"formula": "KBiS2", "space_group": "R-3m", "property": "point defect", "of": {"defect": "interstitial H"}, "method": {"name": "HSE06 supercell at one k-point, with the atoms held where r²SCAN+rVV10 left them after a search in PBEsol, and corrected for its size", "program": "VASP 6.6.1, with our DFT code for the band gap and the permittivities, and pydefect 0.10.1 for the correction", "known_error": "Hydrogen's levels were 0.09 eV from measured ones on average in eight semiconductors."}, "notes": ["Charges from +1 to −1 were calculated, in a supercell of 48 atoms whose images lie 11.3 Å apart. There, at one mean-value k-point, away from Γ, VASP relaxed ten defect structures with PBEsol, and then, with r²SCAN+rVV10, the best at each charge that the defect held. A relaxation stops, often at its first step in the second functional, once it is predicted to gain under 4 meV more in the first or 8 meV in the second, and that gain is counted. One that runs out of steps may have up to 50 meV left. The size correction (after Kumagai and Oba) uses a static permittivity of 8 to 60 by axis.", "Only its likeliest places were calculated, so a lower one may have been missed. Only the nearest neighbours are listed, so longer bonds may be left out.", "The remaining notes are on the crystal's structure and ground state.", "Without spin–orbit coupling, the gap in r²SCAN+rVV10 of a compound of Pb, Bi or Po can be far wider than the real one, as it is in PbTe and Bi₂Te₃.", "With spin–orbit coupling a gap in r²SCAN+rVV10 is usually too narrow, so it needn't be nearer the real one than the gap without."], "caution": "The crystal's structure or ground state is in some doubt; see the notes after the results.", "values": {"host_band_gap_eV": 2.14, "stable_charges": [1, -1], "transition_levels": [{"charges": "+1/-1", "above_valence_band_eV": 1.99, "below_conduction_band_eV": 0.14}]}, "structure": {"cell": {"a": 4.105, "c": 22.032}, "sites": [["K", "3a", 0, 0, 0], ["Bi", "3b", 0, 0, 0.5], ["S", "6c", 0, 0, 0.2382]], "relaxed_in": "r²SCAN+rVV10", "starting_structure": "a measured one from the Crystallography Open Database"}, "ground_state": {"method": "r²SCAN+rVV10", "program": "our DFT code", "energy_above_hull_meV_per_atom": 0, "magnetic_order": "none"}, "notes_on_the_results": {"notes": ["VASP then ran HSE06 on four of the defect's structures and on the perfect cell, with the atoms held. Those are the states that were stable in r²SCAN or might become so, and the hybrid hasn't tested any other charge. The valence-band top is the perfect cell's highest level, moved by r²SCAN's step from its k-point to the true top, and the gap of 2.1 eV is HSE06's by our DFT code. These values leave out spin–orbit coupling, which narrows the ground state's gap by 0.55 eV.", "As the Fermi level rises through the gap, the defect's charge goes from +1 to −1. (+1/−1) lies 1.99 eV above the valence-band top and 0.14 eV below the conduction-band bottom. It takes more than one electron at once (negative U), and there the charge 0 lies 0.14 eV higher by a hydrogen-like estimate.", "Counting from the valence-band top, the study from r²SCAN+rVV10's energies, in the same gap, has (+1/−1) at 1.89 eV.", "At a charge of +1, it has 1 S at 1.36 Å. At a charge of −1, it has 1 Bi at 1.93 Å and 3 K at 2.55 to 2.59 Å.", "The remaining notes are on the crystal's structure and ground state.", "Learned potentials relaxed some other structures of this formula and put them higher, and DFT didn't calculate them, so one may still be lower."]}, "run_times": {"this_property": ["Our DFT code, r²SCAN single point, 2 runs (4 atoms): 4 s (100 k-points) and 6 s (392 k-points) on 4 vCPUs (AMD EPYC).", "Our DFT code, r²SCAN single point with band energies, 4 runs (4 atoms, 100 k-points): from 4 s (bands at 15 k-points) to 7 s (bands at 69 k-points) on 4 vCPUs (AMD EPYC), summing to 22 s.", "Our DFT code, HSE06 single point with band energies (4 atoms, 100 k-points, bands at 5 k-points): 34 s on 16 vCPUs (AMD EPYC).", "Our DFT code, r²SCAN single point with band energies (4 atoms, 196 k-points, bands at 4 k-points): 7 s on 4 vCPUs (AMD EPYC).", "Our DFT code, r²SCAN DFPT Γ-point phonons, permittivity and Born charges with their ground state (4 atoms, 196 k-points, further k-points of its own for the field's response): 22 s on 4 vCPUs (AMD EPYC).", "Our DFT code, r²SCAN DFPT Γ-point phonons with their ground state (4 atoms, 578 k-points): 13 s on 16 vCPUs (AMD EPYC).", "pydefect, finite-size charge corrections, 15 runs: 2 to 3 s each on 4 vCPUs, summing to 32 s.", "Its runs, timed or not, include those on the perfect crystal, and the semilocal search for the defect's structures."]}}